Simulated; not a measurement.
{"formula": "TlIn2WF8", "space_group": "C2/m", "property": "relaxed structure and formation energy", "method": {"name": "r²SCAN+U (U = 3 eV on W)", "program": "dft", "known_error": "On oxides and halides with a U in our tests, it missed measured formation enthalpies by 0.03 eV per atom and volumes by 1% on average. Its competing phases and elements may have used any of our builds. Put on one zero, their energies agreed within 0.13 meV per atom in nine of ten, but about one magnetic run in fifty ended in another state."}, "notes": ["DFT took every step of the relaxation. No distortion of lower symmetry was looked for, except any that an order of spins or orbitals brings, so the crystal may be unstable against one.", "The values with spin–orbit coupling rest on a further run, with no atom moved and the spins started along c. All the others leave it out.", "The hull is built from a list of measured and predicted phases of these elements, in the same method. Most of those were relaxed by a learned potential and then loosely by DFT, which in a few left the potential's cell as it was.", "The energies of the metals with a U, and of O₂, F₂ and Cl₂, each have a shift that is fitted to measured formation enthalpies.", "In our tests on fluorides of Cr and Co, the method favoured the metal's higher valence by about 0.2 eV per metal atom, which bears on the energy above the hull.", "A label such as F1 counts that element's sites, in the structure's order.", "The formation energy is relative to hcp Tl, tetragonal In, W's fitted energy and F₂'s fitted energy.", "Our list of phases has no other structure of this formula, so none was compared.", "Its gap is called direct or indirect in the zone of the magnetic cell, which is twice as large as the crystal's primitive cell and folds its bands.", "The formation energy isn't corrected for spin–orbit coupling.", "The gap in r²SCAN+U may be too narrow, but a U on Mo or W can also open a gap in a crystal that is really a metal.", "The magnetic orders were compared without spin–orbit coupling, which is strong on W, and can change which is lowest.", "r²SCAN+U can choose the wrong magnetic order, or give one to a crystal that really has none."], "caution": "Some of these results are doubtful; see the notes after them.", "structure": {"cell": {"a": 7.982, "b": 7.874, "c": 6.98, "beta": 99.96}, "sites": [["Tl", "2a", 0, 0, 0], ["In", "4i", 0.49, 0, 0.7336], ["W", "2c", 0, 0, 0.5], ["F", "4g", 0, 0.3432, 0], ["F", "4i", 0.2109, 0, 0.7146], ["F", "8j", 0.104, 0.1753, 0.3621]], "relaxed_in": "r²SCAN+U (U = 3 eV on W)", "before_relaxation": {"source": "a calculated one from the Alexandria database", "space_group": "P-1", "cell": {"a": 5.329, "b": 6.022, "c": 7.108, "alpha": 94.16, "beta": 92.41, "gamma": 92.32}, "sites": [["Tl", "1a", 0, 0, 0], ["In", "2i", 0.4869, 0.5017, 0.7348], ["W", "1b", 0, 0, 0.5], ["F", "2i", 0.1302, 0.7494, 0.6403], ["F", "2i", 0.1597, 0.2383, 0.7028], ["F", "2i", 0.3033, 0.014, 0.3476], ["F", "2i", 0.3665, 0.6699, 0.0045]]}}, "values": {"formation_energy_eV_per_atom": -2.333, "energy_above_hull_meV_per_atom": 184, "band_gap_eV": 0.51, "gap_is_direct": false, "least_direct_gap_eV": 0.65, "density_g_per_cm3": 5.92, "volume_Å3_per_atom": 18.0, "magnetic_order": "antiferromagnetic", "kind_of_order_is_decided_in_this_method": true, "net_moment_μB_per_formula_unit": 0.0, "band_gap_with_spin_orbit_eV": 0.49, "dimensions_of_bonding": 3, "is_polar": false, "nearest_neighbours_Å": {"W–F": 1.95, "In–F": 2.21, "Tl–F": 2.7}, "neighbours": {"Tl": "8 F (2 at 2.70, 2 at 2.82 and 4 at 2.87 Å)", "In": "5 F (1 at 2.21, 2 at 2.22 and 2 at 2.71 Å) [distorted InF₃ trigonal pyramid]", "W": "6 F (4 at 1.95 and 2 at 2.05 Å) [WF₆ octahedron]", "F1": "2 In at 2.22 Å (112° apart) and 1 Tl at 2.70 Å", "F2": "1 W at 2.05 Å, 1 In at 2.21 Å (W–F–In 137°) and 1 Tl at 2.82 Å", "F3": "1 W at 1.95 Å, 1 In at 2.71 Å and 1 Tl at 2.87 Å"}, "shortest_distances_of_other_pairs_Å": {"In–In": 3.29, "Tl–W": 3.49, "In–W": 3.97}, "lowest_mixture_of_other_formulas": [{"formula": "TlIn3F10", "space_group": "Pmma", "share_of_atoms": 0.467, "formation_energy_eV_per_atom": -2.723, "structure_is_by_analogy": true}, {"formula": "TlIn2F7", "space_group": "Cmmm", "share_of_atoms": 0.333, "formation_energy_eV_per_atom": -2.681, "structure_is_from": "Alexandria"}, {"formula": "TlWF6", "space_group": "R-3", "share_of_atoms": 0.133, "formation_energy_eV_per_atom": -2.643, "structure_is_from": "our own calculations"}, {"formula": "W", "share_of_atoms": 0.067}], "energy_above_that_mixture_meV_per_atom": 184}, "notes_on_the_results": {"notes": ["The crystal's relaxation began in space group P-1 with 12 atoms in the primitive cell, and ended within 0.03 Å of the higher symmetry of space group C2/m.", "Through its 8 F, Tl shares faces with 2 W, edges with 4 In, and corners with 2 In. Through its 5 F, In shares edges with 2 Tl and 1 In, and corners with 1 Tl and 3 W. Through its 6 F, W shares faces with 2 Tl, and corners with 6 In.", "Started from a learned potential's guess instead, DFT relaxes the crystal into another form, which isn't clearly lower.", "The lowest calculated mixture of competing phases rests on the fitted energy of W, with which that metal's compounds are usually off by 0.1 eV for each of its atoms, and seldom by over 0.3. Alloys and other metal-rich compounds of W are left out in r²SCAN+U, and one of them might lower the mixture.", "Occupations of the d shells' natural orbitals, out of 1 for each spin, with U = 3 eV on W: W, majority 0.98 × 2, 0.29, 0.25, 0.20 and minority 0.27, 0.24, 0.17, 0.13 × 2.", "The electrons with a U may settle in several states, and this is the lowest that a search found in this cell.", "Spin–orbit coupling changes the gap by at most a third, and on average narrows the direct gaps by under a third of the least one, so the bands are taken not to be inverted by it."]}, "run_times": {"relaxation_and_ground_state": ["The learned potential PET-MAD, first guess at the structure, which DFT may not use (12 atoms): 31 s on 4 vCPUs (AMD EPYC).", "r²SCAN+U single point, 12 runs (12 atoms): from 10 s (48 k-points, light settings) to 46 s (48 k-points, spin-polarised) on 4 vCPUs (Intel Xeon), summing to 5.6 min.", "r²SCAN+U single point, 24 runs (spin-polarised, light settings): from 6 s (24 atoms, 24 k-points) to 34 s (24 atoms, 72 k-points) on 16 vCPUs, summing to 6.1 min.", "r²SCAN+U search for the lowest filling of the orbitals, 4 runs (spin-polarised, light settings): from 13 s to 2.6 min (both of those: 12 atoms, 12 k-points) on 4 vCPUs (Intel Xeon), summing to 6.3 min.", "r²SCAN+U relaxation, 13 runs (spin-polarised): from 14 s (24 atoms, 48 k-points, 2 steps) to 3.8 min (24 atoms, 48 k-points, 12 steps) on 16 vCPUs, summing to 13 min.", "r²SCAN+U single point with band energies, 4 runs (24 atoms, spin-polarised): from 42 s (36 k-points, bands at 16 k-points) to 5.2 min (100 k-points, bands at 76 k-points) on 16 vCPUs (Intel Xeon), summing to 8.6 min.", "r²SCAN+U+SOC single point with band energies, 2 runs (24 atoms, 36 k-points): 45 s (bands at 16 k-points) and 2.1 min (with a search for the band edges over many further k-points) on 16 vCPUs.", "Together these used 9.0 vCPU-hours."]}}